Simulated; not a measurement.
{"material": "amorphous Sb₁₇Ga₇Se₆₀.₈Te₁₅.₂", "family": "chalcogenide glasses", "design": {"Ge": 0, "As": 0, "Sb": 17, "Si": 0, "Ga": 7, "chalcogens": {"Se": 80, "Te": 20}}, "nominal_atomic_percent": {"Sb": 17, "Ga": 7, "Se": 60.8, "Te": 15.2}, "method": "One small cell of this glass, which a learned potential quenched from the melt. r²SCAN-D3 in the DFT code relaxed the atoms without spin, in a cell whose volume the potential had set, and HSE06 was run on the result. A gap lies between a cell's highest filled and lowest empty levels at Γ. The gap without tail states leaves about four orbitals per hundred atoms out of each band. The formation energy is from the elements' crystals, with no correction. The quench is many orders of magnitude faster than any real melt's, and the glass has no hydrogen or pores, so a deposited film may be denser or lighter. This composition may crystallise or unmix when it is really melted. In tests r²SCAN-D3 lowered the potential's resting cells by 20 to 75 meV/atom, so the potential's structures are approximate. No glass with Sb and without Ge was compared with measurements. In such selenides this potential has given Sb four Se at 2.72 Å, where measured Ge–Ga–Sb–Se glasses have three at 2.58 Å, so this network may be its artefact.", "check_against_measurements": "None of these values has been checked against measurements.", "atoms_in_the_cell": {"Ga": 5, "Sb": 13, "Se": 47, "Te": 12}, "shows_crystalline_order": false, "formation_energy_ev_per_atom": -0.112, "relaxation": {"converged": true, "steps": 18, "energy_change_ev": -2.941, "largest_force_left_ev_per_angstrom": 0.044}, "structure_from_the_learned_potential": {"cubic_cell_side_angstrom": 13.322, "positions_angstrom": {"Ga": [[0.956, 7.403, 12.316], [1.652, 2.856, 8.623], [4.372, 7.882, 12.97], [3.64, 5.415, 10.535], [4.599, 4.61, 6.72]], "Sb": [[11.664, 1.003, 1.235], [6.754, 5.295, 12.533], [9.141, 5.22, 5.622], [4.569, 13.126, 6.401], [9.55, 7.968, 8.654], [3.524, 11.712, 11.952], [8.348, 11.466, 8.455], [6.655, 7.805, 4.713], [3.302, 0.902, 2.906], [6.956, 13.049, 0.638], [5.069, 10.764, 3.352], [0.895, 3.609, 1.109], [10.216, 12.538, 5.105]], "Se": [[12.075, 6.834, 3.976], [7.429, 3.581, 1.095], [12.322, 7.048, 0.404], [2.948, 1.78, 10.31], [2.311, 8.769, 0.412], [12.698, 3.062, 9.373], [0.498, 9.952, 6.753], [4.888, 5.912, 0.879], [2.979, 2.121, 0.625], [5.252, 3.751, 11.107], [3.99, 4.327, 4.405], [10.708, 10.354, 8.409], [4.478, 7.618, 10.589], [2.666, 5.063, 8.251], [1.692, 13.203, 10.743], [2.92, 11.717, 2.191], [4.315, 10.631, 5.823], [4.366, 8.24, 3.404], [8.407, 1.833, 13.203], [7.077, 5.367, 3.985], [11.226, 0.303, 7.385], [5.161, 0.398, 12.208], [7.838, 11.446, 5.862], [7.223, 9.123, 8.812], [6.158, 9.564, 0.029], [8.033, 5.514, 8.794], [1.611, 5.157, 11.788], [9.308, 11.821, 2.426], [1.628, 1.923, 6.41], [13.284, 2.036, 3.019], [12.606, 2.543, 12.69], [9.533, 7.811, 5.821], [5.687, 2.741, 7.688], [10.366, 13.135, 11.531], [0.358, 8.787, 10.446], [9.568, 8.015, 11.397], [1.672, 4.571, 4.744], [1.079, 7.728, 6.962], [9.683, 1.563, 4.125], [5.896, 0.765, 3.043], [9.138, 4.142, 10.27], [12.814, 12.508, 4.252], [13.207, 12.223, 0.716], [2.05, 13.025, 7.069], [10.825, 4.869, 3.593], [5.498, 12.788, 8.866], [4.441, 10.846, 9.647]], "Te": [[12.292, 11.442, 11.826], [12.832, 9.975, 4.375], [12.784, 6.877, 8.806], [9.173, 1.402, 8.302], [10.853, 5.917, 11.882], [7.74, 2.101, 5.954], [7.842, 8.146, 1.372], [5.424, 7.051, 7.143], [1.146, 6.504, 3.147], [12.02, 4.404, 7.343], [8.473, 11.451, 11.756], [10.2, 9.547, 1.929]]}}, "structure_relaxed_by_dft": {"cubic_cell_side_angstrom": 13.322, "positions_angstrom": {"Ga": [[0.66, 7.47, 12.745], [1.293, 2.496, 8.762], [4.076, 7.781, 13.305], [3.379, 5.243, 10.807], [4.531, 4.57, 6.979]], "Sb": [[11.637, 0.691, 1.007], [6.443, 5.167, 12.53], [9.131, 5.39, 5.786], [4.922, 0.021, 6.376], [10.124, 8.359, 8.48], [3.712, 11.118, 11.682], [8.766, 11.753, 8.265], [6.378, 7.964, 5.008], [3.209, 0.964, 2.965], [6.805, 13.018, 0.574], [4.936, 10.724, 3.256], [0.887, 3.512, 1.084], [10.576, 13.166, 5.057]], "Se": [[12.126, 6.783, 4.266], [7.483, 3.597, 1.057], [11.935, 6.832, 0.562], [2.152, 1.169, 10.61], [2.058, 8.566, 0.981], [12.355, 3.189, 9.401], [1.243, 9.807, 7.014], [4.921, 5.909, 1.175], [3.156, 2.365, 0.755], [4.921, 3.499, 11.272], [4.045, 4.259, 4.613], [11.223, 10.785, 8.172], [4.264, 7.457, 10.932], [2.564, 4.609, 8.519], [1.552, 12.315, 10.123], [2.742, 11.792, 2.31], [4.721, 10.8, 5.903], [4.149, 8.21, 3.661], [8.212, 1.787, 13.11], [7.14, 5.652, 4.058], [11.297, 1.136, 7.21], [4.81, 0.075, 12.15], [8.59, 11.625, 5.439], [7.713, 9.428, 8.495], [5.684, 9.688, 0.232], [8.145, 6.228, 8.862], [1.262, 5.184, 12.017], [8.574, 11.658, 2.592], [1.186, 1.587, 6.551], [0.038, 1.635, 2.862], [12.47, 2.531, 12.74], [9.876, 7.882, 5.711], [5.908, 2.782, 7.764], [10.636, 0.208, 11.373], [0.584, 8.976, 10.852], [9.787, 8.324, 11.282], [1.688, 4.162, 4.814], [1.656, 7.574, 7.359], [9.662, 1.818, 3.768], [5.85, 0.677, 2.831], [8.885, 4.457, 10.046], [12.906, 12.038, 4.158], [13.167, 11.832, 0.436], [2.384, 12.878, 6.538], [10.988, 4.633, 4.021], [5.655, 12.893, 8.875], [4.717, 10.757, 9.297]], "Te": [[12.442, 11.354, 11.377], [0.174, 9.688, 4.652], [12.967, 6.848, 8.941], [8.977, 2.024, 7.986], [10.926, 6.122, 11.623], [7.547, 2.187, 5.601], [7.483, 8.111, 1.25], [5.219, 7.068, 7.452], [1.106, 6.039, 3.17], [12.155, 4.674, 7.338], [8.8, 11.784, 11.302], [9.567, 9.954, 1.071]]}}, "run_times": ["a learned potential's quench at 0.5 K/ps in LAMMPS, 4 melts to a run, 4 runs (400 to 401 atoms): 4,272 to 9,099 s each on 4 vCPUs (AMD EPYC).", "a learned potential's quench of 6 small cells in LAMMPS (81 atoms): 324 s on 4 vCPUs (AMD EPYC).", "r²SCAN-D3 relaxation, 6 runs (77 to 81 atoms): 365 to 528 s each on 16 vCPUs (Intel Xeon).", "r²SCAN-D3 single point, 6 runs (77 to 81 atoms): 15 to 23 s each on 16 vCPUs (Intel Xeon).", "HSE06 single point, 6 runs (77 to 81 atoms): 50 to 72 s each on 16 vCPUs (Intel Xeon)."]}